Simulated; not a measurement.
{"formula": "LiWF6", "space_group": "P-1", "property": "refractive index and optical absorption", "method": {"name": "r²SCAN+U by independent particles, moved to HSE06's gap, without excitons, local fields, phonons or spin–orbit coupling", "program": "dft", "known_error": "We have no test on magnets, and in our tests on 54 other crystals with direct gaps over 1.2 eV, it missed the refractive index measured below the gap by 3% on average."}, "notes": ["In a magnet one shift for all transitions is crude, and those within an ion's own shell, which colour many such crystals, are missing. If p, d or f levels of W form a band edge, spin–orbit coupling mixes them, which can brighten a weak or forbidden transition, though not one that parity forbids, and can shrink the spread between polarisations.", "Spin–orbit coupling, which is left out, may change the gap and this spectrum.", "The onsets share the error of HSE06's gap. In our one test on a magnet of a 4d or 5d metal HSE06's gap was about 2 eV wider than the measured one, and in 44 magnetic insulators of 3d metals it missed by 0.7 eV on average.", "Coordinates of k are in the reciprocal axes of the conventional cell.", "The remaining notes are on the crystal's structure and ground state.", "The gap in r²SCAN+U may be too narrow, but a U on Mo or W can also open a gap in a crystal that is really a metal.", "The magnetic orders were compared without spin–orbit coupling, which is strong on W, and can change which is lowest.", "r²SCAN+U can choose the wrong magnetic order, or give one to a crystal that really has none.", "A U can give moments to a compound with one d electron that really has none, as it does the metal SrVO₃, and VO₂, whose ions really pair."], "caution": "Some of these results are doubtful; see the notes after them.", "structure": {"cell": {"a": 5.081, "b": 5.014, "c": 5.333, "alpha": 64.19, "beta": 63.65, "gamma": 61.81}, "sites": [["Li", "1a", 0, 0, 0], ["W", "1h", 0.5, 0.5, 0.5], ["F", "2i", 0.1359, 0.7393, 0.7392], ["F", "2i", 0.2573, 0.6359, 0.2506], ["F", "2i", 0.3676, 0.1493, 0.7439]], "relaxed_in": "r²SCAN+U (U = 3 eV on W)", "starting_structure": "a calculated one from the Alexandria database"}, "values": {"refractive_index_at_long_wavelengths": 1.58, "electronic_permittivity": 2.51, "refractive_index_at_589_nm": 1.62, "refractive_index_at_589_nm_by_polarisation": {"at 25° from b": 1.6, "at 51° from c": 1.63, "at 44° from a": 1.63}, "birefringence_at_long_wavelengths": 0.015, "birefringence_at_589_nm": 0.024, "abbe_number": null, "onset_of_direct_absorption_at_1_per_μm_eV": 5.98, "onset_above_band_gap_eV": 3.95, "onset_of_direct_absorption_at_10_per_μm_eV": 6.18, "direct_absorption_at_589_nm_per_μm": 0, "efficiency_of_an_ideal_solar_cell_0.5_μm_thick_by_direct_absorption_percent": 2.5}, "ground_state": {"method": "r²SCAN+U", "program": "dft", "energy_above_hull_meV_per_atom": 0, "magnetic_order": "ferromagnetic", "kind_of_order_is_decided_in_this_method": false}, "notes_on_the_results": {"notes": ["Every transition is moved up by 0.05 eV, which makes the least direct gap 2.14 eV, as in HSE06. The band gap in HSE06 is 2.03 eV, and without phonons nothing is absorbed between the two.", "The transition across r²SCAN+U's least direct gap, at the zone-boundary point k = (0, 0, 0.5), is forbidden or nearly so: its Kane energy 2|p|²/m is under 0.01 eV. No transition at that point up to 3.0 eV higher has a mean Kane energy of 1 eV.", "Direct absorption that is under 1 per μm, but can still matter in a thick piece, begins at the least direct gap of 2.14 eV.", "Some polarisation reaches 1 per μm at 2.17 eV, but from 2.29 to 5.96 eV none does, and only at 6.00 eV do they all. The first polarisation lies at 48° from a and the last at 55° from c, 59° apart. In between, the strongest absorption falls back to 0.00 per μm, at 2.56 eV.", "Up to 9 eV, the mean ε₂, smoothed by 0.1 eV, has a peak of 4.2 at 6.8 eV.", "The mean index rises by 0.0034 from 656 to 486 nm, for an Abbe number of 184.8, which doesn't count, since the crystal absorbs at or near those wavelengths.", "Sunlight (AM1.5G) offers 13.8 mA/cm² above the band gap of 2.03 eV, of which a film 500 nm thick on a mirror, with no reflection at its front, absorbs 1.6 by direct transitions. With only the radiative loss of a perfect absorber with that gap, a film's efficiency would be 2.5%.", "A weaker band lies below the main absorption, and the onset at 1 per μm may be either's.", "The remaining notes are on the crystal's structure and ground state.", "The magnetic order is undecided, since the lowest states are too close to rank with confidence.", "The gap depends on the order: in r²SCAN+U and on the same k-points, another state, with opposed spins and no net moment, has a gap that is 0.08 eV wider."]}, "run_times": {"this_property": ["HSE06 single point with band energies, 2 runs (8 atoms, 4×4×4 k-mesh, bands at 2 k-points, spin-polarised): 10 to 35 s each on 16 vCPUs.", "PBEsol+U single point, 2 runs (8 atoms, 3×3×3 k-mesh, spin-polarised): 5 s each on 4 vCPUs (AMD EPYC).", "PBEsol+U search for the lowest filling of the orbitals (8 atoms, 3×3×3 k-mesh, spin-polarised, light settings): 23 s on 4 vCPUs (AMD EPYC).", "r²SCAN+U single point with independent-particle optics (8 atoms, 384 k-points, 192-point k-mesh for the optics, 59 bands, k·p interpolation between the k-points, spin-polarised): 31 s on 16 vCPUs (Intel Xeon).", "r²SCAN+U single point with independent-particle optics (8 atoms, 384 k-points, 1 k-point for the optics, 17 empty bands, spin-polarised): 29 s on 16 vCPUs (Intel Xeon).", "Together these used 30 vCPU-minutes."]}}